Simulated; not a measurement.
{"property": "capture of carriers at a defect's level", "host": "silicon", "formula": "Si", "space_group": "Fd-3m", "defect": "an interstitial Mg", "symbol": "Mg_i", "level": "(+1/0)", "series": ["Capture at the levels of Mg_i in silicon", "Capture at the (+1/0) level of Mg_i in silicon, alone and with a neighbouring defect", "Capture at the (+1/0) level of interstitials in silicon", "Capture at the (+1/0) level of interstitial Mg, in several hosts"], "method": "Every value is calculated by DFT, and not measured, in our plane-wave PAW DFT code. Each is under its method's name: the screened hybrid HSE06; DD-r²SCAN, which is r²SCAN with a share of 1/ε∞ = 0.089 of unscreened exact exchange; the middle-range hybrid HISS; or plain r²SCAN, whose gap is too narrow. The cell has 216 sites, on r²SCAN's lattice, with a shifted 2×2×2 k-mesh and smooth cutoffs centred on 300 eV (HSE06, DD-r²SCAN, HISS and r²SCAN). Each charge's start came from a search of many sites, shapes and spins in r²SCAN and HSE06. HSE06 relaxed those starts. To find two states that a downhill path joins, one charge's structure is then given the other charge and relaxed. Each method relaxed both states at those spins, and followed each along the line through the minima, with closed shells kept unpolarised. Lower electronic states were searched for at both minima's structures, and not at the other points. The points take a looser SCF tolerance than the default, which moved a test's energy by under 0.2 meV. Where the carrier leaves its orbital on the defect, the difference of the two curves is extended as a straight line. Levels have Kumagai and Oba's correction (Phys. Rev. B 89, 195205), and count from that method's own band edges. Cross-sections follow Alkauskas, Yan and Van de Walle (Phys. Rev. B 90, 075202), on each method's anharmonic curves. All take HSE06's electron–phonon coupling with the bands within 26 meV of the edge, uncorrected for the cell's charge, and a point charge's Sommerfeld factor at HSE06's harmonic mean mass. That analysis is by our own code. There is no spin–orbit coupling, dispersion term, vibrational entropy or narrowing of the gap by vibrations.", "lab_check": {"result": "This kind missed most of the marks that were set before it was compared with measurements. Only its levels passed. The figures are HSE06's, mostly for Si, Ge and GaN, and no gate oxide or silicon nitride was checked.", "levels": "Passed in HSE06 and DD-r²SCAN, and missed in the other two. 55 of 57 were found, and missed by 0.13 eV on average (10% of the gap), and by up to 0.67. DD-r²SCAN's missed by 0.13, HISS's by 0.18 and r²SCAN's by 0.28. Differences within a host missed by 0.14 eV, which is 90% of their mean size, though those over 0.2 eV had the right sign in 93% of pairs. The only three in oxides (Ga₂O₃ and ZnO) were all about 0.4 eV too shallow (34 to 71% of their depth). HSE06's gaps of GaN and AlN are 8% too narrow, and the other hybrids' 5 to 16% too wide. Oxides' gaps may be further off.", "relaxation_energies": "Missed. 20 were too large by 0.17 eV on average (53% of the measured mean), as an offset and not a factor, and the other hybrids' were larger still. In GaN about 0.07 eV of that comes from how the measured ones are defined. Changes within a host were good to 28%, and those over 0.1 eV had the right sign in 96% of pairs. Ten phonon energies were 37% too low, largely as they leave out the ions beyond the cell.", "light": "Missed. All 16 energies were too low, by 0.45 eV on average (17%; DD-r²SCAN's missed by 12% and HISS's by 11%) and by up to 1.3 in ZnO, though changes over 0.2 eV within a host all had the right sign. Ten widths in GaN were within 11% on average, but their order was unreliable.", "cross_sections": "Missed badly. 30 of 44 got a value. The 16 that release under three times their relaxation energy were off by a median factor of 10, and by up to 10⁵. The other 14 were off by a median factor of about 6,000, and by up to 10¹⁰ or more, nearly all too low, as were all 7 at attractive centres.", "barriers": "Missed. The cross-sections' own had a value for only 11, which missed by 0.02 eV on average, or as much as their size. Of the 16 classical barriers on the curves, 8 were under 0.1 eV, and the rest were 0.12 to 2.3 eV. So a high barrier or a small cross-section here doesn't show that the real capture is slow."}, "known_error": "A random sample, of 69 levels of 25 defects, was repeated in HSE06 in a cell about twice as large, at one k-point. In gaps over 2 eV the levels moved by 0.3% of the gap on average, the relaxation energies by 1.5% of their mean and the barriers by 5% of theirs. In narrower gaps those were 1.3%, 7% and 27%, the last mostly in a few cases. Cross-sections typically moved under twofold, but at worst by over 10⁵ (in Ge). By the later, fuller set of those repeats, about one in nine distances between the minima, and one in seven Huang–Rhys factors, moved by 10% or more. Searching 26 crossings in all coordinates changed their barriers by about 20% of their mean, and lowered 5 by over 0.1 eV. In a small cell, VASP's HSE06 repeated 172 sums of the two relaxation energies to 0.3% of their mean in the wider gaps, and to 0.5% in the narrower. In one more it ended in another electronic state, and was 55% higher. A barrier that rests on an extended curve is rough. Searching 47 defects again, with three times the random moves, found a state that was over 0.1 eV lower at 5 of their 154 stable charges (3%), all in oxides.", "definitions": "Q is the mass-weighted distance along the straight line from the higher charge's minimum (x = 0) to the lower's (x = 1). A charge's relaxation energy is its energy at the other's structure above its own minimum. Its phonon energy is from the cell's curvature along Q about that minimum, and its Huang–Rhys factor counts the phonons in its relaxation. A barrier on the curves is the least classical energy at which the two states meet, with the carrier at its band's edge. Tunnelling or a crossing off the line can make a real activation energy far lower, and a repulsive centre's field adds to it. Marcus's is (released − λ)²/4λ, for the mean relaxation energy λ, where the two are within twofold. A capture is inverted if it releases more than the final charge's relaxation energy. Light's energies are vertical ones, between the level and that band's edge. They're given where they lie in the gap and both charges keep the carrier on the defect, and don't show that it glows. A width is at half height, for a Gaussian. It takes one vibration along the line for all those in the cell, and so is narrower than they would give wherever soft and stiff ones both take part. A cross-section is for direct capture by many phonons alone, into one final structure, and is the coefficient over √(3kT/m), with the density-of-states mass. It leaves out capture through excited or hydrogen-like states, other vibrations, Auger capture and light, so a real one can be far larger. The carrier is taken to be in its band, though many oxides trap holes by themselves. A host's atom between the sites, with an empty site beside it, has sometimes just swung aside by about 1 Å, with its bonds whole. A small v is a vacancy.", "notes_with_values_in_HSE06_unless_they_name_another_method": ["Some of these results are doubtful; see the notes after them."], "band_gap_eV": {"HSE06": 1.14, "DD-r²SCAN": 1.15, "HISS": 1.42, "r²SCAN": 0.77}, "level_above_valence_band_eV": {"HSE06": 1.1, "HISS": 1.38}, "distance_between_the_minima_u½Å": {"HSE06": 0.17, "HISS": 0.15}, "longest_move_of_an_atom_Å": {"HSE06": 0.01, "HISS": 0.0}, "states": [{"charge": 1, "net_spin_μB": 1, "structure_in_HSE06": "One Mg lies between the sites, with 10 Si at 2.50 to 2.77 Å.", "relaxation_energy_eV": {"HSE06": 0.0, "HISS": 0.0}, "phonon_energy_meV": {"HSE06": 33, "HISS": 35}, "Huang_Rhys_factor": {"HSE06": 0.1, "HISS": 0.09}}, {"charge": 0, "net_spin_μB": 0, "structure_in_HSE06": "One Mg lies between the sites, with 10 Si at 2.50 to 2.77 Å.", "relaxation_energy_eV": {"HSE06": 0.0, "HISS": 0.0}, "phonon_energy_meV": {"HSE06": 32, "HISS": 34}, "Huang_Rhys_factor": {"HSE06": 0.1, "HISS": 0.094}}], "electron_capture": {"reaction": "Mg_i(+1) + e⁻ → Mg_i(0)", "centre": "attractive", "energy_released_eV": {"HSE06": 0.04, "HISS": 0.03}, "barrier_on_the_curves_eV": {"HSE06": 0.11, "HISS": 0.09}, "doubts_on_the_cross_section": "In HSE06 the capture releases over three times its relaxation energy, where one vibration gives far too little, and other routes usually take over.", "direct_multiphonon_cross_section_at_300_K_cm²": {"HSE06": 2e-14, "HISS": 1.8e-14}, "its_range_among_the_hybrids_in_decades": 0.0, "in_HSE06": {"coupling_eV_per_u½Å": 0.024, "coupling_taken_at": "Mg_i(0)", "Sommerfeld_factor_at_300_K": 7.4, "coefficient_at_300_K_cm³_per_s": 4.1e-07, "cross_section_cm²": {"150 K": 3.3e-14, "450 K": 1.6e-14}, "its_activation_energy_near_300_K_eV": -0.02}}, "hole_capture": {"reaction": "Mg_i(0) + h⁺ → Mg_i(+1)", "centre": "neutral", "energy_released_eV": {"HSE06": 1.1, "HISS": 1.38}, "barrier_on_the_curves_eV": {"HSE06": "over 2.5", "HISS": "over 2.5"}, "emitted_light_eV": {"HSE06": 1.1, "HISS": 1.38}, "its_width_at_0_K_eV": {"HSE06": 0.02, "HISS": 0.02}, "absorbed_light_that_frees_the_carrier_eV": {"HSE06": 1.1, "HISS": 1.39}, "doubts_on_the_cross_section": "In HSE06 the capture releases over three times its relaxation energy, where one vibration gives far too little, and other routes usually take over. The coupling along the line is very weak, as it is where symmetry forbids it, so other vibrations, or a band just past the edge, may carry the capture.", "direct_multiphonon_cross_section_at_300_K_cm²": {"HSE06": "under 1e-24", "HISS": "under 1e-24"}, "in_HSE06": {"coupling_eV_per_u½Å": 0.0002, "coupling_taken_at": "Mg_i(0)", "Sommerfeld_factor_at_300_K": 1.0}}, "agreement_between_methods": {"the_level_lies": {"in the gap's upper half": "HSE06 and HISS"}, "the_lower_barrier_on_the_curves_is": {"the electron's": "HSE06 and HISS"}, "the_electron's_capture_is": {"inverted": "HSE06 and HISS"}, "the_hole's_capture_is": {"inverted": "HSE06 and HISS"}, "range_of_λ_among_the_hybrids_as_percent_of_its_mean": 6}, "atoms_in_HSE06": {"orbital_that_takes_the_carrier": "By Löwdin's projections at x = 0.5 and one k-point, which can make like atoms differ, it has 7% on Mg1 (mostly s), and 30% on the half of the atoms that is furthest from the defect.", "bonds_and_near_distances_that_change_most_Å_from_+1_to_0": ["Si10–Mg1 2.772 → 2.768", "Si9–Mg1 2.772 → 2.768", "Si8–Mg1 2.772 → 2.768", "Si7–Mg1 2.772 → 2.768", "Si6–Mg1 2.772 → 2.768", "Si1–Si14 2.342 → 2.345"], "columns": "atom | place at x = 0, in Å from the defect's middle | move to x = 1, in Å | moments at x = 0 and 1, in μB", "nearest_atoms": ["Mg1 | 0.00 0.00 0.00 | 0.00 0.00 0.00 | 0.06 0.00", "Si1 | 1.45 1.45 1.45 | 0.00 0.00 0.00 | 0.02 0.00", "Si2 | 1.44 -1.45 -1.45 | 0.00 0.00 0.00 | 0.02 0.00", "Si3 | -1.45 1.45 -1.45 | 0.00 0.00 0.00 | 0.02 0.00", "Si4 | -1.45 -1.45 1.45 | 0.00 0.00 0.00 | 0.02 0.00", "Si5 | 0.00 2.77 0.00 | 0.00 0.00 0.00 | 0.01 0.00", "Si6 | 2.77 0.00 0.00 | 0.00 0.00 0.00 | 0.01 0.00", "Si7 | 0.00 0.00 -2.77 | 0.00 0.00 0.00 | 0.01 0.00", "Si8 | 0.00 0.00 2.77 | 0.00 0.00 0.00 | 0.01 0.00", "Si9 | -2.77 0.00 0.00 | 0.00 0.00 0.00 | 0.01 0.00", "Si10 | 0.00 -2.77 0.00 | 0.00 0.00 0.00 | 0.01 0.00", "Si11 | -1.38 1.37 4.10 | 0.00 0.00 0.00 | 0.01 0.00", "Si12 | 1.37 -4.10 1.38 | 0.00 0.00 0.00 | 0.01 0.00", "Si13 | 2.73 -2.73 2.73 | 0.00 0.00 0.00 | 0.01 0.00", "Si14 | 2.80 2.80 2.80 | 0.00 0.00 0.00 | 0.02 0.00"]}, "curves_in_HSE06": {"columns": "x | Q in u½Å | the cell's energy in eV above its own minimum, of Mg_i(+1) | of Mg_i(0). Brackets mark a point that the curve leaves out, as one charge's electrons are changing their state there or before it, and a dash one that wasn't obtained.", "points": ["-27.82 | -4.60 | 2.629 | –", "-20.03 | -3.31 | 1.368 | (1.427)", "-13.08 | -2.16 | 0.599 | (0.668)", "-6.30 | -1.04 | 0.140 | 0.182", "0.00 | 0.00 | 0.000 | 0.003", "0.50 | 0.08 | 0.001 | 0.001", "1.00 | 0.17 | 0.003 | 0.000", "7.40 | 1.22 | 0.190 | 0.140", "14.25 | 2.35 | 0.707 | 0.600", "21.23 | 3.51 | 1.571 | 1.400", "28.56 | 4.72 | 2.844 | 2.600"]}, "host_crystal": {"primitive_cell_Å": ["0.0000 2.7221 -2.7221", "-2.7221 -2.7221 0.0000", "0.0000 2.7221 2.7221"], "supercell_matrix": [[-3, -6, -3], [-3, 0, 3], [-3, 0, -3]], "nearest_image_Å": 16.3, "means_over_directions_in_HSE06": {"optical_permittivity": 11.22, "static_permittivity": 11.2}, "masses_of_one_band_and_valley_in_HSE06": {"electron": {"density_of_states": 0.32, "harmonic_mean": 0.26}, "hole": {"density_of_states": 0.57, "harmonic_mean": 0.22}}}, "notes_on_the_results": {"notes_with_values_in_HSE06_unless_they_name_another_method": ["In HSE06 and HISS the carrier's orbital reaches across much of the cell, so its values may depend on the cell's size.", "In DD-r²SCAN and r²SCAN a carrier spread over the cell on relaxing, so there are no values."]}, "run_times": ["HSE06 relaxation and search for lower electronic states in our DFT code, 3 runs (217 atoms): 26 to 33 s each on one H200.", "HSE06 in our DFT code: both charges' relaxations, the points of both curves, and the searches for lower electronic states (217 atoms): 242 s on one H200.", "HSE06 relaxation of the perfect supercell, and band edges in the primitive cell, in our DFT code (216 atoms): 23 s on one H200.", "HSE06 electron–phonon couplings with the band edges in our DFT code (217 atoms): 83 s on one H200.", "DD-r²SCAN in our DFT code: both charges' relaxations, the points of both curves, and the searches for lower electronic states (217 atoms): 324 s on one H100.", "DD-r²SCAN relaxation of the perfect supercell, and band edges in the primitive cell, in our DFT code (216 atoms): 19 s on one H200.", "HISS in our DFT code: both charges' relaxations, the points of both curves, and the searches for lower electronic states (217 atoms): 267 s on one H100.", "HISS relaxation of the perfect supercell, and band edges in the primitive cell, in our DFT code (216 atoms): 29 s on one H100.", "r²SCAN in our DFT code: both charges' relaxations, the points of both curves, and the searches for lower electronic states (217 atoms): 1,454 s on 32 vCPUs (AMD EPYC).", "r²SCAN relaxation of the perfect supercell, and band edges in the primitive cell, in our DFT code (216 atoms): 36 s on 32 vCPUs (AMD EPYC)."]}